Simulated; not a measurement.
{"formula": "InOF", "space_group": "Pmmn", "property": "refractive index and optical absorption", "method": {"name": "r²SCAN+rVV10 by independent particles, moved to HSE06's gap, without excitons, local fields, phonons or spin–orbit coupling", "program": "dft", "known_error": "In our tests on 54 crystals with direct gaps over 1.2 eV, it missed the refractive index measured below the gap by 3% on average, while Abbe numbers were about a quarter too high, and absorption near the edge was often only half the measured."}, "notes": ["Local fields would lower the index and the absorption most for light polarised perpendicular to its layers. In our tests on four layered semiconductors, that index less the one within the layers was 0.2 to 0.6 too high, so a large birefringence may be half the real one, and a small one many times too small or of the wrong sign.", "The onsets share the error of HSE06's gap. In our tests on 31 oxides and halides of Zn, Cd, Ga, In, Ge, Sn or Sb, HSE06's gap was nearly always narrower than the measured one, by 0.55 eV on average.", "The remaining notes are on the crystal's structure and ground state.", "The gap of an oxide of Zn, Cd, In or tetravalent Sn in r²SCAN+rVV10 is often half the real one."], "caution": "The crystal's structure or ground state is in some doubt; see the notes after the results.", "structure": {"origin_choice": 2, "cell": {"a": 3.394, "b": 4.038, "c": 5.577}, "sites": [["In", "2a", 0.25, 0.25, 0.1849], ["O", "2b", 0.25, 0.75, 0.0751], ["F", "2b", 0.25, 0.75, 0.5799]], "relaxed_in": "r²SCAN+rVV10", "starting_structure": "a calculated one from the Open Quantum Materials Database"}, "values": {"refractive_index_at_long_wavelengths": 1.79, "electronic_permittivity": 3.22, "refractive_index_at_589_nm": 1.83, "refractive_index_at_589_nm_by_polarisation": {"along a": 1.84, "along b": 1.87, "along c": 1.78}, "birefringence_at_long_wavelengths": 0.079, "birefringence_at_589_nm": 0.089, "abbe_number": 30, "onset_of_direct_absorption_at_1_per_μm_eV": 3.44, "onset_above_band_gap_eV": 0.31, "onset_of_direct_absorption_at_10_per_μm_eV": 4.75, "direct_absorption_at_589_nm_per_μm": 0, "efficiency_of_an_ideal_solar_cell_0.5_μm_thick_by_direct_absorption_percent": 1.3}, "ground_state": {"method": "r²SCAN+rVV10", "program": "dft", "energy_above_hull_meV_per_atom": 70, "magnetic_order": "none"}, "notes_on_the_results": {"notes": ["Every transition is moved up by 1.07 eV, which makes the least direct gap 3.34 eV, as in HSE06. The band gap in HSE06 is 3.13 eV, and without phonons nothing is absorbed between the two.", "The transition across r²SCAN+rVV10's least direct gap, at Γ, is allowed: its Kane energy 2|p|²/m is 1.15 eV, as a mean over polarisations (3.4 along a, 0.00 along b and 0.00 along c).", "Some polarisation reaches 1 per μm at 3.36 eV, and at 4.23 eV all of them do, a spread of 0.88 eV. By axis, it is first reached at 3.36 eV along a, 4.04 eV along b and 4.23 eV along c.", "Sunlight (AM1.5G) offers 1.2 mA/cm² above the band gap of 3.13 eV, of which a film 500 nm thick on a mirror, with no reflection at its front, absorbs 0.5 by direct transitions. With only the radiative loss of a perfect absorber with that gap, a film's efficiency would be 1.3%.", "The remaining notes are on the crystal's structure and ground state.", "The crystal lies 70 meV per atom above another structure of this formula, one from the Materials Project in space group Fddd."]}, "run_times": {"this_property": ["HSE06 single point with band energies (6 atoms, 120 k-points, bands at 3 k-points): 8 s on 16 vCPUs (Intel Xeon).", "r²SCAN+rVV10 single point with independent-particle optics (6 atoms, 224 k-points, 112-point k-mesh for the optics, 44 bands, k·p interpolation between the k-points): 42 s on 4 vCPUs (Intel Xeon).", "r²SCAN+rVV10 single point with independent-particle optics (6 atoms, 224 k-points, 1 k-point for the optics, 10 empty bands): 8 s on 4 vCPUs (Intel Xeon).", "Together these used 5.5 vCPU-minutes."]}}